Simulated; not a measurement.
{"formula": "Ca2N", "space_group": "R-3m", "property": "surface energy and work function", "of": {"face": "(0 0 0 1)", "termination": "Ca, with N at 1.25 Å beneath it as cut"}, "method": {"name": "r²SCAN+rVV10 on a slab", "program": "dft", "known_error": "In our r²SCAN tests, work functions were 0.2 eV too low on average and up to 0.7 (37 faces of 16 crystals), and five elements' mean surface energies within 21% of measurement; compounds' are untested."}, "notes": ["The surface stress is rough: in our test on one face of a metal, it went from 0.8 to 1.9 N/m with the mesh and the thickness.", "Layers, chains or molecules can stay where the learned potential left them, with forces under the limit, so the outer atoms' moves are unsure.", "The cut breaks no bond between nearest neighbours.", "The slab is bare and stoichiometric. A learned potential (PET-OMat) chose its cut and starting positions, from which r²SCAN+rVV10 relaxed it. A reconstruction may have been missed, and no other thickness was tried."], "values": {"surface_energy_J_per_m2": 0.57, "cleavage_energy_meV_per_A2": 70.5, "work_function_eV": 3.6, "tensile_surface_stress_averaged_over_directions_N_per_m": -0.2, "outer_atoms_move_out_from_slab_middle_A": {"Ca": -0.08}}, "measured": ["The measured work function is 3.5 eV, on the (001) face (quoted by Inoshita et al., arXiv:1708.01048, 2017).", "A measured value depends on the face, and on how clean and flat the surface was.", "Measured on Ca2N (R-3m): work function 2.6 eV (plane perpendicular to the anionic electron layer).", "Measured on Ca2N (R-3m): work function 3.5 eV (photoemission)."], "structure": {"cell": {"a": 3.58, "c": 19.207}, "sites": [["Ca", "6c", 0, 0, 0.2685], ["N", "3a", 0, 0, 0]], "relaxed_in": "r²SCAN+rVV10", "starting_structure": "a measured one from the Crystallography Open Database", "slab": {"atoms": 9, "thickness_A": 19.2, "surface_cell": {"a": 3.58, "b": 3.58, "gamma": 120.0}}}, "ground_state": {"method": "r²SCAN+rVV10", "program": "dft", "energy_above_hull_meV_per_atom": 0, "magnetic_order": "none"}, "run_times": {"this_property": ["The learned potential PET-OMat, first guess at the structure, which DFT may not use (3 atoms): 10 s on 4 vCPUs (Intel Xeon).", "The learned potential PET-OMat, screening and relaxations of candidate slabs (at most 112 atoms, 13 faces): 78 s on 16 vCPUs (Intel Xeon).", "r²SCAN+rVV10 relaxation in a fixed cell (9 atoms, 121 k-points, cell with vacuum, 5 steps): 9 s on 16 vCPUs (AMD EPYC).", "r²SCAN+rVV10 single point (9 atoms, 256 k-points, cell with vacuum): 22 s on 4 vCPUs (AMD EPYC).", "r²SCAN+rVV10 single point (3 atoms, 2,816 k-points): 22 s on 4 vCPUs (Intel Xeon 6975P-C).", "Together these used 27 vCPU-minutes."]}}